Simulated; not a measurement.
{"formula": "LuOBr", "space_group": "P4/nmm", "property": "dielectric response", "method": {"name": "r²SCAN perturbation theory for the field, and r²SCAN+rVV10 finite displacements for the vibrations, at 0 K", "program": "dft", "known_error": "In our tests against measurements, in r²SCAN, electronic permittivities of main-group and closed-shell compounds were typically 4% too high (65 crystals), and static ones under 20 were 4% off (85, mostly measured at room temperature)."}, "notes": ["The indices and the reflectance, at normal incidence, hold well below the gap and above the vibrations, and the polarisability is by Clausius and Mossotti's relation. A single permittivity is a mean over directions, and the single index and the reflectance follow from the mean electronic permittivity. The principal indices are listed lowest first, and the birefringence is their spread.", "Tensors have x along a and y in the plane of a and b, and a Born tensor is that of the atom at its site's listed position, with a row for each direction of the field.", "The listed frequencies are harmonic, at Γ and transverse, with each degenerate set given once. Stability away from Γ wasn't calculated.", "The remaining notes are on the crystal's structure and ground state.", "A real form can lie above another if it is made at high pressure or temperature. DFT can also misrank two forms, as r²SCAN puts rutile above anatase, and hcp Co above bcc.", "The gap in r²SCAN+rVV10 is typically 20 to 30% too narrow, by our tests."], "structure": {"origin_choice": 2, "cell": {"a": 3.743, "c": 8.298}, "sites": [["Lu", "2c", 0.25, 0.25, 0.1334], ["O", "2a", 0.75, 0.25, 0], ["Br", "2c", 0.25, 0.25, 0.67]], "relaxed_in": "r²SCAN+rVV10", "starting_structure": "a measured one from the Crystallography Open Database"}, "values": {"static_permittivity": 13.7, "electronic_permittivity": 4.02, "ionic_permittivity": 9.63, "refractive_index": 2.01, "principal_refractive_indices": [1.898, 2.058, 2.058], "birefringence": 0.16, "reflectance_below_the_gap": 0.112, "electronic_polarisability_Å3_per_formula_unit": 6.97, "static_permittivity_tensor": [[17.7, 0, 0], [0, 17.7, 0], [0, 0, 5.59]], "electronic_permittivity_tensor": [[4.24, 0, 0], [0, 4.24, 0], [0, 0, 3.6]], "born_charges_e": [{"site": "Lu", "mean": 3.73, "tensor": [[4.2, 0, 0], [0, 4.2, 0], [0, 0, 2.8]]}, {"site": "O", "mean": -2.49, "tensor": [[-2.76, 0, 0], [0, -2.76, 0], [0, 0, -1.94]]}, {"site": "Br", "mean": -1.25, "tensor": [[-1.44, 0, 0], [0, -1.44, 0], [0, 0, -0.86]]}], "infrared_active_frequencies_cm-1": [65, 132, 397, 543], "permittivity_that_each_adds": [6.99, 0.41, 1.98, 0.25], "other_optical_frequencies_cm-1": [72, 115, 129, 191, 403, 585], "highest_polar_longitudinal_frequency_cm-1": 599}, "ground_state": {"method": "r²SCAN+rVV10", "program": "dft", "energy_above_hull_meV_per_atom": 13, "magnetic_order": "none"}, "notes_on_the_results": {"notes": ["Of the 9.63 that the ions add to the mean permittivity, 6.99 comes from the vibration at 65 cm⁻¹ (kinetic energy 70% Br and 28% Lu) and 1.98 from that at 397 cm⁻¹ (93% O). The polar vibrations' mean frequency, weighted by what each adds and taken over inverse squares, is 75 cm⁻¹.", "The lowest optical vibration's kinetic energy is 70% Br and 28% Lu, and the highest one's 99% O.", "The structure's symmetry forbids piezoelectricity.", "The remaining notes are on the crystal's structure and ground state.", "The crystal lies 13 meV per atom above another structure of this formula, one from Alexandria in space group R-3m."]}, "run_times": {"this_property": ["r²SCAN+rVV10 finite-difference Γ-point phonons with their ground state (6 atoms, 72 k-points): 38 s on 4 vCPUs (AMD EPYC).", "r²SCAN DFPT permittivity and Born charges with their ground state (6 atoms, 72 k-points, further k-points of its own for the field's response): 22 s on 4 vCPUs (AMD EPYC).", "Together these used 4.0 vCPU-minutes."]}}